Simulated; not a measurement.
{"formula": "Hf6In2S", "space_group": "Fm-3m", "property": "orbital make-up of the electronic states", "method": {"name": "r²SCAN, with Löwdin's projections of the states", "program": "our DFT code", "known_error": "In our tests on 61 crystals, our DFT code and VASP agreed within 0.05 eV on a centre and 1 point on a share nine times in ten, but another choice of orbitals often changes a share by 10 to 60% of itself, and typically moves a centre by 0.1 eV, or by 0.3 for an early metal's d and 0.7 for a metal's p."}, "notes": ["Our DFT code projects the states on free atoms' orbitals, made orthogonal by Löwdin's method, and our own script averages over energy, so counts and shares are approximate.", "A shell's centre is the mean energy of the middle 80% of its filled states, over all its element's atoms, and its marks are the means around their 10% and 90% points. Its count includes its share of the bonds, so a formally empty shell has one too.", "Energies are from the valence-band top, and states are counted down to −17 eV. A shell may have gaps between its marks, so its centre is a mean and needn't be a level. Weight in a distant band can pull a mark far out, and the centre too.", "The shares of the highest filled and the lowest empty state are means over any states that are degenerate with them. Those within 0.3 eV can differ, since a flatter band nearby can outweigh that state.", "The rest of the states lies in shells that aren't named, such as most elements' outer s, or in no orbital, as between the atoms. Most metals' empty p shells aren't projected on, so their neighbours' counts and shares take in part of that weight.", "These states are calculated without spin–orbit coupling, which would split Hf 5d and In 5p.", "The remaining notes are on the crystal's structure and ground state.", "In an intermetallic compound, boride, carbide or silicide of a transition metal, the gap in r²SCAN can be too wide as well as too narrow."], "values": {"filled_shells": {"Hf 5d": {"electrons_per_atom": 3.1, "centre_eV": -1.81, "lower_mark_eV": -5.8, "upper_mark_eV": -0.4}, "In 5s": {"electrons_per_atom": 1.1, "centre_eV": -6.16, "lower_mark_eV": -7.6, "upper_mark_eV": -4.4}, "In 5p": {"electrons_per_atom": 2.5, "centre_eV": -2.41, "lower_mark_eV": -4.9, "upper_mark_eV": -1.1}, "S 3p": {"electrons_per_atom": 4.3, "centre_eV": -6.3, "lower_mark_eV": -7.3, "upper_mark_eV": -3.2}}, "shares_within_0.3_eV_of_the_valence_band_top_percent": {"Hf 5d": 91, "In 5p": 2, "S 3p": 1, "the rest": 6}, "shares_within_0.3_eV_of_the_conduction_band_bottom_percent": {"Hf 5d": 94, "the rest": 6}, "shares_of_the_highest_filled_state_percent": {"Hf 5d": 94, "the rest": 6}, "shares_of_the_lowest_empty_state_percent": {"Hf 5d": 93, "the rest": 7}}, "structure": {"cell": {"a": 9.179}, "sites": [["Hf", "24e", 0.2692, 0, 0], ["In", "8c", 0.25, 0.25, 0.25], ["S", "4a", 0, 0, 0]], "relaxed_in": "r²SCAN", "starting_structure": "a calculated one from the Alexandria database"}, "ground_state": {"method": "r²SCAN", "program": "our DFT code", "energy_above_hull_meV_per_atom": 55, "magnetic_order": "none"}, "run_times": {"this_property": ["Our DFT code, r²SCAN single point with density of states (9 atoms, 6×6×6 k-mesh, 11×11×11 k-mesh for the density of states): 6 s on 16 vCPUs (AMD EPYC)."]}}